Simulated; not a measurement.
{"formula": "ScHf2Zn6", "space_group": "P6/mmm", "property": "relaxed structure and formation energy", "method": {"name": "r²SCAN", "program": "dft", "known_error": "On alloys and other crystals with few anions or none in our tests, it missed measured formation enthalpies by 0.05 eV per atom and volumes by 1.5% on average. Its competing phases and elements may have used any of our builds. Put on one zero, their energies agreed within 0.13 meV per atom in nine of ten, but about one magnetic run in fifty ended in another state."}, "notes": ["A learned potential took the relaxation's first steps, and DFT finished it. No distortion of lower symmetry was looked for, except any that an order of spins or orbitals brings, so the crystal may be unstable against one.", "The values with spin–orbit coupling rest on a further run, with no atom moved. All the others leave it out.", "The hull is built from a list of measured and predicted phases of these elements, in the same method. Most of those were relaxed by a learned potential and then loosely by DFT, which in a few left the potential's cell as it was.", "In our tests the cohesive energies of 22 transition metals missed by 0.4 eV per atom on average, and a compound carries its elements' errors in proportion.", "The states at the Fermi level are averaged over about 0.1 eV.", "The formation energy is relative to hcp Sc (ferromagnetic in r²SCAN, unlike the real metal; the moments lower that metal by about 40 meV per Sc atom), hcp Hf and hcp Zn.", "Our list of phases has no other structure of this formula, so none was compared."], "values": {"formation_energy_eV_per_atom": -0.32, "energy_above_hull_meV_per_atom": 7, "cohesive_energy_eV_per_atom": 3.16, "band_gap_eV": 0.0, "states_at_fermi_level_per_eV_per_atom": 0.51, "unenhanced_sommerfeld_coefficient_mJ_per_K2_per_mol_of_atoms": 1.2, "density_g_per_cm3": 8.8, "volume_Å3_per_atom": 16.65, "magnetic_order": "none", "formation_energy_with_spin_orbit_eV_per_atom": -0.32, "band_gap_with_spin_orbit_eV": 0.0, "states_at_fermi_level_with_spin_orbit_per_eV_per_atom": 0.51, "dimensions_of_bonding": 3, "is_polar": false, "nearest_neighbours_Å": {"Zn–Zn": 2.46, "Hf–Zn": 2.93, "Sc–Zn": 2.94}, "neighbours": {"Sc": "12 Zn at 2.94 Å and 2 Sc at 3.15 Å", "Hf": "12 Zn at 2.93 Å and 2 Hf at 3.15 Å", "Zn": "5 Zn (1 at 2.46, 2 at 2.48 and 2 at 3.15 Å), 4 Hf at 2.93 Å and 2 Sc at 2.94 Å"}, "lowest_mixture_of_other_formulas": [{"formula": "HfZn2", "space_group": "Fd-3m", "share_of_atoms": 0.667, "formation_energy_eV_per_atom": -0.288, "structure_is_from": "the Materials Project"}, {"formula": "ScZn2", "space_group": "P6/mmm", "share_of_atoms": 0.333, "formation_energy_eV_per_atom": -0.407, "structure_is_by_analogy": true}], "energy_above_that_mixture_meV_per_atom": 7}, "structure": {"cell": {"a": 7.416, "c": 3.146}, "sites": [["Sc", "1a", 0, 0, 0], ["Hf", "2c", "1/3", "2/3", 0], ["Zn", "6k", 0.3343, 0, 0.5]], "relaxed_in": "r²SCAN", "before_relaxation": {"source": "a calculated one from the Alexandria database", "space_group": "P6/mmm", "cell": {"a": 7.532, "c": 3.128}, "sites": [["Sc", "1a", 0, 0, 0], ["Hf", "2c", "1/3", "2/3", 0], ["Zn", "6k", 0.334, 0, 0.5]]}}, "notes_on_the_results": {"notes": ["No lower state came from starting with parallel or opposed spins."]}, "run_times": {"relaxation_and_ground_state": ["The learned potential PET-MAD, first guess at the structure, which DFT may not use (9 atoms): 10 s on 4 vCPUs (Intel Xeon).", "r²SCAN single point, 10 runs: from 8 s (9 atoms, 275 k-points, light settings) to 24 s (18 atoms, 150 k-points, spin-polarised, light settings) on 4 vCPUs (AMD EPYC), summing to 2.1 min.", "r²SCAN single point, 2 runs (18 atoms, spin-polarised, light settings): 18 s (216 k-points) and 27 s (198 k-points) on 16 vCPUs (AMD EPYC).", "r²SCAN relaxation (9 atoms, 300 k-points, 4 steps): 17 s on 4 vCPUs (AMD EPYC).", "r²SCAN single point with band energies (9 atoms, 351 k-points, bands at 152 k-points): 10 s on 16 vCPUs (AMD EPYC).", "r²SCAN single point with density of states (9 atoms, 144 k-points, 1,152-point k-mesh for the density of states): 17 s on 4 vCPUs (AMD EPYC).", "r²SCAN+SOC single point with density of states (9 atoms, 144 k-points, 1,152-point k-mesh for the density of states): 20 s on 16 vCPUs (AMD EPYC).", "Together these used 31 vCPU-minutes."]}}